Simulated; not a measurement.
{"formula": "InSnF3", "space_group": "Cmcm", "property": "band gap", "method": {"name": "HSE06, without phonons or spin–orbit coupling, but for the values that name the coupling", "program": "dft", "known_error": "In our tests on 31 oxides and halides of Zn, Cd, Ga, In, Ge, Sn or Sb, HSE06's gap was nearly always narrower than the measured one, by 0.55 eV on average."}, "notes": ["HSE06's band edges were sought on its k-mesh, at points where the ground state's bands lie at or near their edges, and where its own levels pointed to a narrower gap. So a place that symmetry doesn't fix is usually taken from those bands, and is only rough.", "The change that spin–orbit coupling makes to the gap is from HSE06 made self-consistent with it.", "Coordinates of k are in the reciprocal axes of the conventional cell."], "structure": {"cell": {"a": 4.329, "b": 14.129, "c": 6.049}, "sites": [["In", "4c", 0, 0.1669, 0.25], ["Sn", "4c", 0, 0.4262, 0.25], ["F", "4c", 0, 0.8889, 0.25], ["F", "8f", 0, 0.315, 0.0282]], "relaxed_in": "r²SCAN+rVV10", "starting_structure": "a calculated one from the Alexandria database"}, "values": {"band_gap_eV": 2.3, "gap_type": "indirect", "valence_top_at": "near k = (0.35, 0, 0)", "conduction_bottom_at": "Γ", "least_direct_gap_eV": 2.49, "least_direct_gap_at": "near k = (0, 0.42, 0)", "band_gap_with_spin_orbit_eV": 2.3, "least_direct_gap_with_spin_orbit_eV": 2.48}, "ground_state": {"method": "r²SCAN+rVV10", "program": "dft", "energy_above_hull_meV_per_atom": 106, "band_gap_eV": 1.8, "band_gap_with_spin_orbit_eV": 1.8, "magnetic_order": "none"}, "run_times": {"this_property": ["HSE06 single point with band energies, 2 runs (10 atoms): 11 s (36 k-points, bands at 2 k-points) and 17 s (48 k-points, bands at 3 k-points) on 16 vCPUs (AMD EPYC).", "HSE06+SOC single point with band energies (10 atoms, 36 k-points, bands at 2 k-points): 58 s on 16 vCPUs (AMD EPYC).", "Together these used 23 vCPU-minutes."]}}